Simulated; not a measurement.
{"title": "Diffusion of Ir through Ta₂N, by Ta vacancies", "series": ["Guests in Ta₂N, on the Ta site", "Ir in conducting nitrides, on a metal's site"], "method": "Plane-wave PAW DFT in our DFT code, in a neutral periodic cell of the ideal crystal, of fixed size, at 0 K, with no zero-point energy or spin–orbit coupling. The learned potential PET-OMat-S 1.0 proposed starting structures, and gives none of the values. r²SCAN relaxed them with quicker settings: a 2×2×2 k-mesh, a smearing of 0.2 eV, coarser grids, larger cores for a host's late metals, and plane waves that fade out around 390 eV. r²SCAN's energies are single points at those structures, on a 6×6×6 mesh (interpolated from a coarser one) with that cutoff at 570 eV and a search for lower electronic and magnetic states, and are extrapolated from a smearing of 0.1 eV to none. PBEsol, RPBE and optB86b-vdW gave single points on the coarse mesh, with spin only where r²SCAN has moments and with those structures stretched to each one's own lattice, and take r²SCAN's correction for the mesh. Tantalum has 13 valence electrons.", "search": "The potential found 28 forms and tried 98 paths between them. r²SCAN then made 16 relaxations, screened the saddles that could matter by single points, and made 13 climbing-image elastic bands, from bent starts. No saddle's vibrations were calculated. The search allows one vacancy, within 5.5 Å of the guest, and at most one host atom on a wrong site, so it leaves out clusters of vacancies. This is diffusion through the perfect lattice, while in a real film grain boundaries are often much faster.", "definitions": "The migration barrier is the highest saddle of the lowest path found on which the guest can travel without end, over the defect's lowest form. The pair has to travel as a whole, so the vacancy must also get round the guest, or leave it and come back. A binding energy is positive where the two attract. The activation energies are the highest saddle over the lone guest on its site, with and without the cost of making the vacancy, and hold at low temperature while few guests are paired. But where a vacancy costs less than the binding energy, most guests on these sites are paired in equilibrium, so the one with equilibrium vacancies counts from the pair, and equals the migration barrier. Clusters aren't allowed for. A guest that prefers another sort of site has to pay that difference too. A removed host atom goes to a reservoir at either of two limits. Each is where the host meets that pure element (body-centred cubic Ta; N₂ gas) or, if that comes first, where the other element's vacancies cost nothing. Each method has its own limits, which are named as in r²SCAN. These are outer bounds, which ignore antisites, the host's other compounds and any that the guest would form. A relaxation volume is by how much the defect would swell the crystal at a fixed shape (which the bulk modulus also assumes), and directions are on the conventional cell's three axes.", "known_errors": "Against measurements, the main method's activation energies with equilibrium vacancies, taken at a pure element's chemical potential or midway between the two and not at these records' narrower limits, were 51% off on average (2.25 eV, and at worst 101% too high, for Mo in MoSi₂) for 10 cases in TiC, ZrC, NbC, NiAl, MoSi₂, TiSi₂, CoSi₂ and TiN, and 9 were too high. That misses our mark for the values. The other functionals erred alike. The cell's size and the search's limits explain a part. The rest, which wasn't tested, is probably that real samples are off stoichiometry, and diffuse by clusters of defects or along boundaries. So diffusion in a real film may be many decades faster. The barrier wasn't checked apart from the other terms. In tests, a final mesh 1.6 times as dense moved 9 barriers by 0.01 eV on average (0.4% of their size, and 0.03 eV at most), and 21 vacancies' formation energies by 0.03 eV on average (1.4% of their size, and 0.13 eV at most). Cells of twice the size moved 14 barriers by 0.09 eV on average (3.0% of their size, and 0.39 eV at most), and 12 vacancies' formation energies by 0.07 eV on average (2.3% of their size, and 0.29 eV at most). VASP in our DFT code's place moved 7 barriers by 0.01 eV on average (0.3% of their size, and 0.02 eV at most), and 4 vacancies' formation energies by 0.01 eV on average (0.3% of their size, and 0.02 eV at most). The search can miss a lower path or form. Of 53 routes that a test searched again, twice as hard and with other potentials, 4 ended with a saddle or a resting form over 0.1 eV lower, and 2 with one that much higher, by up to 23% of the barrier. Binding energies are less sure in proportion. The denser mesh moved 7 of them by 0.03 eV on average (9% of their size, and 0.06 eV at most), and the larger cells moved 10 by 0.04 eV (10%, and 0.14 eV at most).", "host": {"name": "Ta₂N", "structure": "ε-Fe₂N type, a hexagonal metal with half its octahedral holes filled", "space_group": "P-31m (162)", "r²SCAN lattice constants, Å": [5.29, 5.29, 4.931], "r²SCAN bulk modulus, GPa": 298, "supercell": "108 sites, at least 11.67 Å from their images", "formation energy, eV per atom": {"r²SCAN": -1.03, "PBEsol": -1.06, "RPBE": -0.78, "optB86b-vdW": -1.03}, "r²SCAN mean Bader charges, e": {"Ta": 0.93, "N": -1.85}, "r²SCAN chemical potentials, in eV from the pure elements'": {"Ta-rich": {"Ta": 0.0, "N": -3.09}, "N-rich": {"Ta": -1.54, "N": 0.0}}}, "values": {"migration barrier, eV": {"r²SCAN": 3.14, "PBEsol": 3.2, "RPBE": 2.96, "optB86b-vdW": 3.08}, "vacancy's formation energy, eV": {"against pure Ta": {"r²SCAN": 2.55, "PBEsol": 2.77, "RPBE": 2.24, "optB86b-vdW": 2.67}, "Ta-rich": {"r²SCAN": 2.55, "PBEsol": 2.77, "RPBE": 2.24, "optB86b-vdW": 2.67}, "N-rich": {"r²SCAN": 1.0, "PBEsol": 1.18, "RPBE": 1.06, "optB86b-vdW": 1.12}}, "activation energy with equilibrium vacancies, eV": {"Ta-rich": {"r²SCAN": 5.36, "PBEsol": 5.55, "RPBE": 4.9, "optB86b-vdW": 5.39}, "N-rich": {"r²SCAN": 3.82, "PBEsol": 3.96, "RPBE": 3.72, "optB86b-vdW": 3.84}}, "binding energy of the lowest pair, eV": {"r²SCAN": 0.33, "PBEsol": 0.42, "RPBE": 0.3, "optB86b-vdW": 0.36}, "activation energy at a fixed concentration of vacancies, eV": {"r²SCAN": 2.81, "PBEsol": 2.78, "RPBE": 2.66, "optB86b-vdW": 2.72}, "r²SCAN binding energy of a pair 5.29 Å apart, partly with the quicker settings, eV": 0.07, "the path's highest hop that moves the guest": {"in which": "the guest moves 3.26 Å", "its top over the lowest pair, eV": {"r²SCAN": 1.91, "PBEsol": 2.02, "RPBE": 1.75, "optB86b-vdW": 1.83}}, "directions": "That barrier is for travel within the (0 0 1) plane or any equivalent. A vacancy that goes further than 5.5 Å from the guest wasn't tried, and might open more directions at that barrier.", "migration barrier in all three dimensions (an upper bound), eV": {"r²SCAN": 3.22, "PBEsol": 3.23, "RPBE": 3.02, "optB86b-vdW": 3.12}, "agreement": "r²SCAN, PBEsol, RPBE and optB86b-vdW put the migration barrier from 2.96 to 3.20 eV, a spread of 8% of r²SCAN's value."}, "rates": {"about": "Each is log₁₀ of a rate in s⁻¹, as ν exp(−E/kT) with that functional's energy. ν is 3.1 THz, the frequency in a sine-shaped well of the limiting hop's r²SCAN height, length and mass. That leaves out the entropy and the number of equivalent hops, which can add two or more decades, and an error of 0.1 eV is 0.75 decades at 400 °C.", "one pair's passages over the highest saddle": {"100 °C": {"r²SCAN": -29.9, "PBEsol": -30.8, "RPBE": -27.5, "optB86b-vdW": -29.1}, "400 °C": {"r²SCAN": -11.0, "PBEsol": -11.5, "RPBE": -9.7, "optB86b-vdW": -10.6}, "800 °C": {"r²SCAN": -2.3, "PBEsol": -2.5, "RPBE": -1.4, "optB86b-vdW": -2.0}}}, "the lowest form, in r²SCAN": {"form": "The guest is on a site of Ta, 0.29 Å from its centre. Empty site: Ta (4.3 Å from the guest).", "guest's nearest atoms' distances, Å": {"N": [2.11, 2.16, 2.6]}, "guest's Bader charge, e": -0.77, "guest's Bader volume, Å³": 19.2, "guest's moment, μB": 0.0, "relaxation volume, Å³": -4.9, "atoms around the guest (x y z from it, Å)": "N 1.82 0.22 1.04; N -0.79 -1.38 -1.46; N -0.88 1.87 -1.56; Ta 0.92 -1.30 2.25; Ta 0.03 -2.79 -0.15; Ta -1.74 0.22 2.28; Ta -2.55 -1.34 -0.28; Ta 2.68 -1.28 -0.17; Ta 0.92 1.75 2.23; Ta -2.54 1.72 -0.23; Ta -1.65 0.18 -2.61; Ta 0.90 -1.31 -2.68; Ta 2.66 1.72 -0.18; Ta 0.02 3.23 -0.18; Ta 0.89 1.75 -2.70"}, "the highest saddle, in r²SCAN": {"on a hop in which": "an atom of Ta moves 2.9 Å", "that atom's nearest atoms' distances, Å": {"N": [2.06, 2.54], "Ta": [2.65], "Ir": [2.67]}, "guest's nearest atoms' distances, Å": {"N": [2.02, 2.16]}, "guest's Bader charge, e": -0.74, "guest's Bader volume, Å³": 18.0, "guest's moment, μB": 0.0, "relaxation volume, Å³": -1.9, "atoms around the guest (x y z from it, Å)": "N 1.36 -0.22 1.47; N -1.40 1.31 -0.99; Ta 2.24 1.35 0.21; N -1.47 -1.87 -1.15; Ta -2.15 0.58 1.48; Ta 0.41 1.36 -2.34; Ta 2.18 -1.71 0.19; Ta -0.55 2.82 0.16; Ta 0.35 -1.73 -2.32; Ta 0.41 1.30 2.64; Ta 0.33 -1.70 2.61; Ta -2.23 -0.17 -2.20; Ta -0.51 -3.17 0.19; N 1.29 2.85 -1.06"}, "path": {"about": "Energies here are r²SCAN's with the quicker settings, over form A, which is the lowest with the final ones. These hops can be repeated without end, and each round advances the guest by 2.65 Å along [1 1 0] on average.", "forms": {"A": {"energy, eV": 0.0, "form": "The guest is on a site of Ta, 0.29 Å from its centre. Empty site: Ta (4.3 Å from the guest)."}, "B": {"energy, eV": 0.02, "form": "The guest is on a site of Ta, 0.15 Å from its centre. Empty site: Ta (3.1 Å from the guest)."}, "C": {"energy, eV": 0.34, "form": "The guest is on a site of Ta, 0.1 Å from its centre. Empty site: Ta (3.1 Å from the guest)."}, "D": {"energy, eV": 0.02, "form": "The guest lies off the sites, 0.76 Å from the nearest. Empty sites: Ta (0.8 Å from the guest), Ta (2.4 Å from the guest)."}, "E": {"energy, eV": 0.2, "form": "The guest is on a site of Ta, 0.53 Å from its centre. Empty site: Ta (3.2 Å from the guest)."}, "F": {"energy, eV": 0.2, "form": "The guest lies off the sites, 0.73 Å from the nearest. Empty sites: Ta (0.7 Å from the guest), Ta (2.3 Å from the guest)."}}, "hops": [{"from": "B", "to": "C", "in which": "an atom of Ta moves 2.9 Å", "top, eV": 3.07}, {"from": "C", "to": "D", "in which": "the guest moves 2.47 Å", "top, eV": 1.21}, {"from": "D", "to": "E", "in which": "an atom of Ta moves 2.98 Å", "top, eV": 2.96}, {"from": "E", "to": "F", "in which": "an atom of Ta moves 2.85 Å", "top, eV": 2.9}, {"from": "F", "to": "F", "in which": "the guest moves 1.67 Å", "top, eV": 0.38}, {"from": "F", "to": "E", "in which": "an atom of Ta moves 2.85 Å", "top, eV": 2.9}, {"from": "E", "to": "D", "in which": "an atom of Ta moves 2.98 Å", "top, eV": 2.96}, {"from": "D", "to": "C", "in which": "the guest moves 2.47 Å", "top, eV": 1.21}, {"from": "C", "to": "B", "in which": "an atom of Ta moves 2.9 Å", "top, eV": 3.07}, {"from": "B", "to": "B", "in which": "the guest moves 3.26 Å", "top, eV": 1.85}]}, "run_times": ["r²SCAN relaxation of the perfect supercell, in our DFT code (108 atoms): 62 s on 16 vCPUs (AMD EPYC).", "r²SCAN single points at the full cutoff, on the fine mesh with a search for lower electronic states, and on the coarse mesh, in our DFT code, 2 runs (107 to 108 atoms): 744 to 807 s each on 32 vCPUs (AMD EPYC, Intel Xeon).", "single points in PBEsol, RPBE, optB86b-vdW, in our DFT code, 2 runs (107 to 108 atoms): 249 to 561 s each on 8 vCPUs (Intel Xeon).", "relaxations of a reference crystal or molecule in each functional, in our DFT code, 8 runs (1 to 9 atoms): 7 to 70 s each on 8 vCPUs (AMD EPYC).", "a search for forms and paths with the learned potential PET-OMat-S 1.0, which only proposes structures (107 atoms): 985 s on 8 vCPUs (Intel Xeon).", "a stretch of the search for the lowest path, which is many r²SCAN relaxations and elastic bands, in our DFT code (107 atoms): 291 s on one H100.", "r²SCAN single points at the full cutoff, on the fine mesh with a search for lower electronic states, and on the coarse mesh, in our DFT code, 10 runs (107 to 108 atoms): 35 to 60 s each on one H100.", "single points in PBEsol, RPBE, optB86b-vdW, in our DFT code, 2 runs (107 to 108 atoms): 11 to 54 s each on one H100.", "a search for single sites' forms with the learned potential PET-OMat-S 1.0, which only proposes structures, 2 runs (107 to 108 atoms): 90 to 506 s each on 4 vCPUs (AMD EPYC).", "r²SCAN relaxations of one site, in our DFT code, 2 runs (107 to 108 atoms): 264 to 294 s each on 8 vCPUs (AMD EPYC, Intel Xeon 6975P-C)."]}